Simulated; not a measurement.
{"formula": "Cu2Au4Zn5", "space_group": "P2/m", "property": "orbital make-up of the electronic states", "method": {"name": "r²SCAN, with Löwdin's projections of the states", "program": "our DFT code", "known_error": "In our tests on 61 crystals, our DFT code and VASP agreed within 0.05 eV on a centre and 1 point on a share nine times in ten, but another choice of orbitals often changes a share by 10 to 60% of itself, and typically moves a centre by 0.1 eV, or by 0.3 for an early metal's d and 0.7 for a metal's p."}, "notes": ["Our DFT code projects the states on free atoms' orbitals, made orthogonal by Löwdin's method, and our own script averages over energy, so counts and shares are approximate.", "A shell's centre is the mean energy of the middle 80% of its filled states, over all its element's atoms, and its marks are the means around their 10% and 90% points. Its count includes its share of the bonds, so a formally empty shell has one too.", "In our tests against measurement (in arXiv:1505.05245 and arXiv:2007.11150), r²SCAN put the d states of Zn and Cd 1.6 to 3.2 eV too high.", "Energies are from the Fermi level, and states are counted down to −12 eV, or −17 for Zn 3d. A shell may have gaps between its marks, so its centre is a mean and needn't be a level. Weight in a distant band can pull a mark far out, and the centre too.", "Densities of states are of both spins, and are converged to about 5%, except beside narrow peaks and in dips. Those at the Fermi level are averaged over about 0.1 eV, so beside a steep edge they take in its tail.", "These states are calculated without spin–orbit coupling, which would split Au 5d."], "caution": "Some of these results are doubtful; see the notes after them.", "structure": {"cell": {"a": 7.05, "b": 2.813, "c": 8.483, "beta": 90.26}, "sites": [["Cu", "2m", 0.4235, 0, 0.3709], ["Au", "2n", 0.2465, 0.5, 0.6059], ["Au", "2n", 0.2763, 0.5, 0.1269], ["Zn", "1a", 0, 0, 0], ["Zn", "2m", 0.0705, 0, 0.348], ["Zn", "2m", 0.3703, 0, 0.8652]], "relaxed_in": "r²SCAN", "starting_structure": "a calculated one from the Alexandria database"}, "values": {"filled_shells": {"Cu 3d": {"electrons_per_atom": 9.8, "centre_eV": -2.79, "lower_mark_eV": -4.6, "upper_mark_eV": -2.0}, "Au 5d": {"electrons_per_atom": 9.8, "centre_eV": -5.24, "lower_mark_eV": -7.2, "upper_mark_eV": -3.4}, "Zn 3d": {"electrons_per_atom": 10.0, "centre_eV": -7.76, "lower_mark_eV": -8.2, "upper_mark_eV": -6.8}}, "states_at_the_fermi_level_per_eV_per_atom": 0.27, "mean_states_per_eV_per_atom_in_ranges_from_the_fermi_level": {"−1.5 to 0 eV": 0.31, "−0.3 to 0 eV": 0.29, "0 to 0.3 eV": 0.25, "0 to 1.5 eV": 0.22}, "shares_at_the_fermi_level_percent": {"Au 5d": 10, "Cu 3d": 5, "Zn 3d": 1, "the rest": 84}, "states_at_the_fermi_level_per_eV_per_atom_of_its_element": {"Cu 3d": 0.079, "Au 5d": 0.074, "Zn 3d": 0.004}}, "ground_state": {"method": "r²SCAN", "program": "our DFT code", "energy_above_hull_meV_per_atom": 54, "magnetic_order": "none"}, "notes_on_the_results": {"notes": ["Within 1.5 eV of the Fermi level the density of states, per eV and atom and averaged over about 0.1 eV, is highest (0.35) at −0.65 eV. Within 1.5 eV of the Fermi level it is lowest (0.19) at +0.70 eV.", "The rest of the states lies in shells that aren't named, such as most elements' outer s, or in no orbital, as between the atoms. At the Fermi level it is so large that the named shells are a poor description. Most metals' empty p shells aren't projected on, so their neighbours' counts and shares take in part of that weight."]}, "run_times": {"this_property": ["Our DFT code, r²SCAN single point with density of states (11 atoms, 325 k-points, 1,840-point k-mesh for the density of states): 43 s on 16 vCPUs (AMD EPYC)."]}}